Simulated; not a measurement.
{"material": "I4/mcm CuAl₂(101) on Pnnm Pd₂B(110)", "family": "joints between two conductors", "design": {"substrate": "Pd2B", "film": "CuAl2", "fit": 1}, "method": "One abrupt interface between two stoichiometric slabs in vacuum, at 0 K, with the film strained to the substrate. Indices are on the axes of each space group's standard setting. Each crystal was relaxed beforehand in r²SCAN+rVV10 in VASP. The learned potential PET-MAD ranked its faces and endings, and with D3 chose the arrangement, and but for magnetic metals and some other magnets set the film's thinning and inner displacements and each slab's far face, which DFT holds as they are. r²SCAN+rVV10 in our DFT code (PAW, 480 eV, dipole correction) relaxed up to 6 Å on each side of the interface, and the same atoms of each slab alone, for up to three pairs of endings. The values are those of the pair with the highest work of separation less the cost of its two cuts, which is the potential's less what the bare slabs gain in DFT.", "check_against_measurements": {"summary": "The works were compared with published values for 30 pairs. The 6 pairs of solid elements, whose values rest on estimated surface energies, were 0.27 J/m² off (root mean square), but the 24 of a metal on a carbide, nitride or boride, mostly measured as liquid drops and then raised by 28% (the median by which the solid metals' calculated surface energies exceed their liquids' measured surface tensions), were 1.3 J/m² too high on average, and their differences hardly beat predicting none (1.15 against 1.26 J/m²). The work functions of 41 faces, nearly all of elements, were 0.31 eV off, and 0.11 eV too low on average. Works between other compounds, and the distance, are unchecked. About a fifth of the library was added after this comparison: most of its magnets, ordered alloys and semimetals, every crystal of over 24 atoms, and those with Pr, Nd or a noble gas.", "properties": {"work of separation": {"bar": "missed, with an error in a change of 1.18 J/m², against a bar of 0.45 and 1.44 for predicting no change", "least_change_taken_as_resolved": "1.45 J/m²"}, "contact potential": {"bar": "missed, with an error in a change of 0.41 eV, against a bar of 0.30 and 0.82 for predicting no change", "least_change_taken_as_resolved": "0.45 eV"}}}, "warnings": ["Nothing tests how far the two crystals would react in time, or whether this interface could be grown. Other faces, endings or oxygen contents can give very different values."], "caution": "Some of these results are doubtful; see the notes after them.", "substrate": {"formula": "Pd2B", "space_group": "Pnnm", "lattice_lengths_A": [4.702, 5.133, 3.137], "face": "(110)", "cells_in_the_ending": 1, "outer_planes_before_relaxing": "Pd, Pd at 1.1 Å, B₂ at 1.4 Å, Pd at 1.7 Å", "on_the_relaxed_bare_face": "each element's outermost atom lies at a depth of 0.0 Å for Pd and 1.2 Å for B", "bare_work_function_eV": 4.4}, "film": {"formula": "CuAl2", "space_group": "I4/mcm", "lattice_lengths_A": [5.99, 5.99, 4.791], "face": "(101)", "cells_in_the_ending": 1, "outer_planes_before_relaxing": "Al, Cu at 0.3 Å, Al at 0.7 Å, Al at 1.9 Å", "on_the_relaxed_bare_face": "each element's outermost atom lies at a depth of 0.0 Å for Al and 0.2 Å for Cu", "note": "The lattice lengths are the unstrained crystal's, and the bare levels the strained film's.", "bare_work_function_eV": 4.69}, "fit": "3 cells of CuAl₂(101) on 3 of Pd₂B(110), with [10-1] along [1-11], in 65.5 Å² and 135 atoms; the film is strained by −0.4% and −4.5% in the plane and +3.0% along its normal", "values": {"work_of_separation_J_per_m2": 2.7, "shortest_distance_across_A": 2.45, "contact_potential_eV": 0.29}, "standard_errors": {}, "definitions": {"work_of_separation_J_per_m2": "The energy to part the interface into two relaxed slabs, with the film still strained.", "shortest_distance_across_A": "The shortest distance between an atom of the substrate and one of the film.", "contact_potential_eV": "The film's work function less the substrate's, on the bare faces that join."}, "search": ["the learned potential PET-MAD, with D3's dispersion, relaxed 32 placings, and has a work of separation of 3.01 J/m² for this one", "Pd₂B ends, before relaxing and in one cell of its face, in Pd, Pd at 1.1 Å, B₂ at 1.4 Å, Pd at 1.7 Å", "CuAl₂ ends, before relaxing and in one cell of its face, in Al, Cu at 0.3 Å, Al at 0.7 Å, Al at 1.9 Å"], "other_endings": [], "bonding": "shortest distance across 2.45 Å (Al–Pd, the film's atom first); contacts within 1.17 times their covalent radii and 0.7 Å of both atoms' shortest: Al–Pd 29.0 per nm² at 2.45–2.83 Å, Cu–Pd 12.2 per nm² at 2.49–2.92 Å", "structure": {"cell_A": [[3.137, 6.961, 0.0], [-6.274, 6.961, 0.0], [0.0, 0.0, 40.32]], "symbols": "Pd Pd B B Pd Pd Pd Pd B B Pd Pd Pd Pd B B Pd Pd Pd Pd B B Pd Pd Pd Pd B B Pd Pd Pd Pd B B Pd Pd Pd Pd B B Pd Pd Pd Pd B B Pd Pd Pd Pd B B Pd Pd Pd Pd B B Pd Pd Pd Pd B B Pd Pd Pd Pd B B Pd Pd Al Cu Al Al Cu Al Al Cu Al Al Cu Al Al Cu Al Al Cu Al Al Cu Al Al Cu Al Al Cu Al Al Cu Al Al Cu Al Al Cu Al Al Cu Al Al Cu Al Al Cu Al Al Cu Al Al Cu Al Al Cu Al Al Cu Al Al Cu Al Al Cu Al", "substrate_atoms": 72, "positions_from_the_learned_potential_A": [[-3.14, 13.2, 7.12], [-1.57, 10.89, 8.1], [-3.14, 9.53, 8.34], [-4.71, 6.07, 8.4], [-1.57, 8.2, 8.68], [-3.14, 12.82, 9.83], [-3.14, 10.03, 10.46], [-1.57, 7.72, 11.53], [-3.14, 13.31, 11.86], [-1.57, 9.83, 11.86], [-1.57, 11.94, 12.17], [-3.14, 9.64, 13.25], [-3.14, 13.81, 13.92], [-1.55, 11.49, 14.89], [-3.1, 10.13, 15.28], [-4.72, 6.66, 15.27], [-1.53, 8.69, 15.86], [-3.16, 13.51, 16.65], [-2.92, 10.74, 17.25], [-1.69, 7.14, 18.76], [-3.19, 5.59, 18.58], [-1.58, 9.2, 17.93], [-1.65, 11.69, 19.86], [-3.04, 9.35, 19.5], [-0.0, 6.24, 7.12], [1.57, 3.93, 8.1], [-0.0, 2.57, 8.34], [1.57, 6.07, 8.4], [-4.71, 8.2, 8.68], [0.0, 5.86, 9.83], [-0.0, 3.07, 10.46], [-4.7, 7.72, 11.53], [-0.0, 6.35, 11.86], [-4.71, 9.83, 11.86], [1.57, 4.98, 12.17], [0.0, 2.68, 13.25], [0.0, 6.85, 13.92], [1.54, 4.45, 14.97], [-0.0, 3.04, 15.32], [1.54, 6.56, 15.29], [-4.6, 8.76, 15.94], [0.07, 6.23, 16.76], [-0.12, 3.28, 17.4], [-4.66, 7.27, 18.84], [-3.02, 12.71, 18.57], [-4.65, 9.39, 18.15], [1.54, 4.66, 19.07], [0.3, 2.42, 20.2], [-3.14, 6.24, 7.12], [-1.57, 3.93, 8.1], [-0.0, 9.53, 8.34], [-1.57, 6.07, 8.4], [1.57, 8.2, 8.68], [-3.14, 5.86, 9.83], [-0.0, 10.03, 10.46], [1.57, 7.72, 11.53], [-3.14, 6.35, 11.86], [-1.57, 2.87, 11.86], [-1.57, 4.98, 12.17], [0.0, 9.64, 13.25], [-3.14, 6.85, 13.92], [-1.52, 4.49, 14.97], [0.0, 10.15, 15.31], [-1.52, 6.58, 15.35], [1.5, 8.69, 15.63], [-3.17, 6.38, 16.6], [-3.13, 3.69, 17.35], [1.74, 7.35, 19.04], [0.03, 6.08, 19.01], [-1.48, 2.52, 18.76], [-1.47, 4.55, 19.47], [-0.24, 9.25, 19.57], [-1.19, 10.44, 33.2], [-3.44, 9.59, 33.03], [-3.43, 12.05, 32.73], [-4.21, 5.68, 31.39], [-4.08, 8.13, 31.02], [-2.3, 9.82, 30.73], [-3.33, 11.95, 29.43], [-4.71, 6.76, 29.11], [-4.56, 9.23, 28.82], [-2.31, 9.88, 27.51], [-2.16, 12.35, 27.2], [1.7, 4.83, 26.89], [-4.54, 9.26, 25.59], [-2.79, 11.02, 25.29], [-5.75, 6.53, 24.98], [1.66, 4.86, 23.68], [-3.35, 9.68, 23.4], [-1.71, 11.59, 22.99], [-5.94, 6.72, 21.09], [-4.02, 8.22, 21.51], [-3.9, 10.82, 21.3], [-5.37, 8.12, 33.2], [1.79, 7.27, 33.03], [-1.34, 2.77, 32.73], [1.01, 3.36, 31.39], [1.15, 5.81, 31.02], [-0.21, 0.54, 30.73], [-1.24, 2.67, 29.43], [0.52, 4.44, 29.11], [0.66, 6.91, 28.82], [-0.22, 0.6, 27.51], [-0.06, 3.07, 27.2], [0.65, 9.47, 26.89], [0.69, 6.94, 25.56], [-0.68, 1.72, 25.26], [-0.56, 4.19, 24.97], [0.66, 9.5, 23.74], [1.9, 7.25, 23.33], [0.51, 2.04, 23.03], [-0.57, 4.26, 21.85], [1.06, 5.99, 21.31], [1.32, 8.49, 21.32], [-0.15, 5.8, 33.2], [-2.4, 4.95, 33.03], [-2.38, 7.41, 32.73], [-0.03, 8.0, 31.39], [-3.04, 3.49, 31.02], [-1.26, 5.18, 30.73], [-2.28, 7.31, 29.43], [-0.52, 9.08, 29.11], [-3.52, 4.59, 28.82], [-1.27, 5.24, 27.51], [-1.11, 7.71, 27.2], [-3.53, 7.15, 26.89], [-3.51, 4.61, 25.6], [-1.74, 6.38, 25.28], [-1.59, 8.85, 24.99], [-3.49, 7.2, 23.64], [-2.36, 5.04, 23.4], [-0.57, 6.8, 23.07], [-1.62, 8.86, 21.68], [-3.02, 3.71, 21.59], [-2.87, 6.17, 20.97]], "relaxed_positions_A": [[-3.14, 13.2, 7.12], [-1.57, 10.89, 8.1], [-3.14, 9.53, 8.34], [-4.71, 6.07, 8.4], [-1.57, 8.2, 8.68], [-3.14, 12.82, 9.83], [-3.14, 10.03, 10.46], [-1.57, 7.72, 11.53], [-3.14, 13.31, 11.86], [-1.57, 9.83, 11.86], [-1.57, 11.94, 12.17], [-3.14, 9.64, 13.25], [-3.14, 13.81, 13.92], [-1.54, 11.5, 14.93], [-3.1, 10.14, 15.27], [-4.72, 6.68, 15.28], [-1.54, 8.72, 15.82], [-3.15, 13.53, 16.67], [-2.91, 10.75, 17.27], [-1.7, 7.19, 18.76], [-3.21, 5.62, 18.62], [-1.55, 9.23, 17.94], [-1.61, 11.73, 19.9], [-3.04, 9.39, 19.55], [-0.0, 6.24, 7.12], [1.57, 3.93, 8.1], [-0.0, 2.57, 8.34], [1.57, 6.07, 8.4], [-4.71, 8.2, 8.68], [0.0, 5.86, 9.83], [-0.0, 3.07, 10.46], [-4.7, 7.72, 11.53], [-0.0, 6.35, 11.86], [-4.71, 9.83, 11.86], [1.57, 4.98, 12.17], [0.0, 2.68, 13.25], [0.0, 6.85, 13.92], [1.55, 4.49, 14.99], [0.0, 3.08, 15.31], [1.55, 6.59, 15.3], [-4.62, 8.77, 15.89], [0.06, 6.29, 16.76], [-0.11, 3.25, 17.43], [-4.67, 7.31, 18.85], [-3.02, 12.75, 18.63], [-4.63, 9.42, 18.17], [1.55, 4.71, 19.07], [0.31, 2.47, 20.23], [-3.14, 6.24, 7.12], [-1.57, 3.93, 8.1], [-0.0, 9.53, 8.34], [-1.57, 6.07, 8.4], [1.57, 8.2, 8.68], [-3.14, 5.86, 9.83], [-0.0, 10.03, 10.46], [1.57, 7.72, 11.53], [-3.14, 6.35, 11.86], [-1.57, 2.87, 11.86], [-1.57, 4.98, 12.17], [0.0, 9.64, 13.25], [-3.14, 6.85, 13.92], [-1.52, 4.52, 14.98], [0.02, 10.16, 15.3], [-1.53, 6.61, 15.34], [1.52, 8.71, 15.6], [-3.17, 6.38, 16.61], [-3.12, 3.68, 17.36], [1.72, 7.4, 19.05], [0.02, 6.11, 19.05], [-1.51, 2.55, 18.79], [-1.49, 4.6, 19.46], [-0.28, 9.28, 19.63], [-1.25, 10.41, 33.22], [-3.5, 9.57, 33.05], [-3.49, 12.03, 32.75], [-4.27, 5.65, 31.41], [-4.14, 8.1, 31.04], [-2.36, 9.79, 30.75], [-3.39, 11.92, 29.45], [-4.76, 6.73, 29.13], [-4.62, 9.2, 28.84], [-2.37, 9.85, 27.53], [-2.21, 12.32, 27.22], [1.64, 4.8, 26.91], [-4.55, 9.25, 25.61], [-2.8, 11.01, 25.33], [-5.75, 6.52, 25.01], [1.67, 4.88, 23.71], [-3.35, 9.67, 23.43], [-1.71, 11.59, 23.03], [-5.91, 6.74, 21.1], [-4.02, 8.23, 21.54], [-3.88, 10.85, 21.33], [-5.43, 8.09, 33.22], [1.73, 7.25, 33.05], [-1.4, 2.75, 32.75], [0.96, 3.33, 31.41], [1.09, 5.78, 31.04], [-0.27, 0.51, 30.75], [-1.29, 2.64, 29.45], [0.46, 4.41, 29.13], [0.61, 6.88, 28.84], [-0.28, 0.57, 27.53], [-0.12, 3.04, 27.22], [0.59, 9.44, 26.91], [0.67, 6.94, 25.59], [-0.68, 1.72, 25.3], [-0.54, 4.2, 24.98], [0.65, 9.51, 23.77], [1.92, 7.29, 23.38], [0.5, 2.11, 23.02], [-0.55, 4.34, 21.82], [1.14, 6.04, 21.4], [1.34, 8.52, 21.33], [-0.2, 5.77, 33.22], [-2.45, 4.93, 33.05], [-2.44, 7.39, 32.75], [-0.09, 7.97, 31.41], [-3.09, 3.46, 31.04], [-1.31, 5.15, 30.75], [-2.34, 7.28, 29.45], [-0.58, 9.05, 29.13], [-3.58, 4.56, 28.84], [-1.32, 5.21, 27.53], [-1.17, 7.68, 27.22], [-3.59, 7.12, 26.91], [-3.52, 4.61, 25.63], [-1.75, 6.37, 25.32], [-1.59, 8.84, 24.99], [-3.51, 7.2, 23.68], [-2.35, 5.05, 23.44], [-0.55, 6.81, 23.1], [-1.6, 8.89, 21.77], [-3.0, 3.75, 21.63], [-2.81, 6.2, 21.0]], "largest_force_eV_per_A": 0.021}, "notes_on_the_results": {"warnings": ["The joined cell has rearranged, moving an atom of B in Pd₂B by 1.5 Å, and another search could end elsewhere."]}, "run_times": ["structure search with the learned potential PET-MAD and D3 (135 atoms): 263 s on 16 vCPUs (AMD EPYC).", "r²SCAN+rVV10 relaxation of a slab in our DFT code, 3 runs (63 to 135 atoms): 41 to 223 s each on 16 vCPUs (AMD EPYC, Intel Xeon).", "r²SCAN+rVV10 single point of a slab in our DFT code, 3 runs (63 to 135 atoms): 51 to 384 s each on 16 vCPUs (AMD EPYC, Intel Xeon)."]}